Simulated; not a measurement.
{"subject": "Diffusion of one Zn adatom on bare TiC(100)", "series": ["Adatoms on bare TiC(100), in which the adatom changes", "Zn adatoms on bare faces of compounds and semiconductors, in which the substrate changes"], "substrate": "The cell has Ti₃₆C₃₆ and one adatom, in 9.17 × 9.17 Å at 90°, and is 22.0 Å high. The slab was cut from the bulk crystal, with 4 atomic layers. The lowest 2 are held at the bulk's places. Its lattice constants are r²SCAN+rVV10's. The clean slab was relaxed in each semilocal method, also from one random shake, which found nothing lower by over 0.02 eV.", "method": {"r²SCAN+rVV10": "Plane-wave PAW in the DFT code, with a cutoff of 450 eV (the middle of a smooth one), 4 × 4 k-points shifted off Γ, Gaussian smearing of 0.15 eV extrapolated to zero, and a dipole correction. Sites and saddles were run without spin, unless a test of each found a lower magnetic state. Each site and saddle is converged to 0.03 eV/Å on DFT's own forces, and each saddle's DFT curvature along its path is negative or nearly zero, unless a doubt says otherwise. Forces had an SCF tolerance of 1e-6 eV an atom, which is looser than the default. Each energy had the default, and the program's search for lower electronic states.", "rev-vdW-DF2": "Converged in the same way in the same cell, with a cutoff of 420 eV. Its points began at r²SCAN+rVV10's, and it had no search of its own for other sites or paths.", "RPBE": "Converged in the same way in the same cell, with a cutoff of 420 eV. r²SCAN+rVV10's points didn't give its barriers, so it had a search of its own, from those paths.", "search": "The learned potential PET-MAD-S v1.6.0 and then PET-OMat-S v1.0.0, corrected to this case's 15 r²SCAN+rVV10 points, proposed the structures. From 6 unlike places it found 2 sites and traced 2 paths between sites. Exchange with the surface's atoms isn't covered. Every energy here is DFT's, but which sites a saddle joins, and the stability of each point in other directions, rest on that corrected potential.", "left_out": "The energies have no zero-point or thermal part, and no spin–orbit coupling. The cell is neutral, and the surface has no defects but those named."}, "known_errors": ["Against 87 measured barriers on flat faces, mostly of metals, r²SCAN+rVV10's median error is 26% (0.08 eV), more often too high than too low, which misses our mark of 20%. Between cases that share an adatom or a substrate and differ by over 0.1 eV, it has the right order in 169 of 186 pairs, with a mean error of 47% of the mean difference. The measurements have errors too, and those of different laboratories sometimes differ severalfold. Only 9 of them aren't on metals (Ge(001), Si(001), TiO2(110), graphene), and there the median error is 31% (0.09 eV), or 26% in PBEsol.", "Against 26 measured adsorption energies of metal atoms, nearly all on metals, r²SCAN+rVV10's median error is 26% (0.53 eV; always guessing the measured median gives 15%), and it binds too strongly in 21. That misses our mark of 10%.", "A harder search from other starts, begun on another potential, was made for 19 random cases of this sort (4 slower ones, on the less symmetric faces above all, had not ended, and may do worse). It changed 1 of 18 barriers by over 0.03 eV (+0.12 eV), and 3 more had a value in only one of the searches. Rearranged structures are only met by chance, and it met one over 0.1 eV below the usual search's lowest in 4 of those cases. In one its lowest site was 0.1 eV (3%) lower.", "Thicker or wider slabs of this sort weren't tried with an adatom."], "meanings": "An adsorption energy is from the clean slab and the free atom, and is negative where the atom binds. A barrier for hopping is the highest saddle on the lowest route that was found from the adatom's lowest site to a copy of it, less that site's energy. A structure counts as rearranged, and not as a site, if an atom of the slab has left its place, or if the adatom lies over 2 Å below where it would touch the slab from above (by covalent radii).", "doubts": ["Some of these results are doubtful; see the notes after them."], "energies_eV": {"barrier for hopping, in the easiest direction": {"r²SCAN+rVV10": 0.064, "rev-vdW-DF2": 0.089, "RPBE": 0.04}, "adsorption energy": {"r²SCAN+rVV10": -0.424, "rev-vdW-DF2": -0.345, "RPBE": -0.045}}, "agreement_between_methods": ["The barrier for hopping spans 0.049 eV among these 3 methods, or 76% of their mean size.", "The adsorption energy spans 0.379 eV among these 3 methods, or 140% of their mean size.", "They agree on the sign of each energy that more than one of them gives."], "rates_per_second": {"about": "At 25, 100, 250 and 400 °C, for crossing one copy of that saddle from the site that its barrier counts from, by transition-state theory with no tunnelling or recrossing. The prefactors haven't been checked against measurements, and an error of 0.1 eV in a barrier changes a rate 49-fold at 25 °C and 5.6-fold at 400 °C.", "hopping, in the easiest direction": {"prefactor": "6.2e12, 7.8e12, 1.1e13, 1.4e13 (assumed to be kT/h, so these rates may be tenfold off or more)", "note": "The barrier is under 3 kT from 25 °C in r²SCAN+rVV10 and RPBE, and from 100 °C in rev-vdW-DF2. The motion is then no longer by separate hops, and the rate is only a scale.", "r²SCAN+rVV10": "5.1e11, 1.1e12, 2.6e12, 4.7e12", "rev-vdW-DF2": "1.9e11, 4.9e11, 1.5e12, 3.0e12", "RPBE": "1.3e12, 2.2e12, 4.5e12, 7.0e12", "fastest_over_slowest": "6.7, 4.6, 3, 2.3"}}, "routes_in_r²SCAN+rVV10": {"barrier for hopping, in the easiest direction": "Routes of this height span the whole plane. On the corrected potential one of them has 1 move, of 3.1 Å, and advances by (3.1, 0.0) Å."}, "sites_and_saddles_in_r²SCAN+rVV10": {"lowest site": {"nearest_neighbours_A": "1 Ti at 2.80", "height_over_the_clean_slab's_outermost_atom_A": 2.72, "most_displaced_atom_of_the_slab": "Ti, by 0.02 Å", "adatom's_Bader_charge_e": 0.02, "adatom's_Hirshfeld_moment_muB": 0.0, "change_in_the_work_function_eV": -0.17, "atoms_around_the_adatom_A": "Zn 0.00 0.00 0.00; Ti -0.13 0.04 -2.80; C 1.40 -1.50 -2.72; C 1.40 1.57 -2.72; C -1.66 -1.50 -2.72; C -1.66 1.57 -2.72; Ti 2.93 0.04 -2.82; Ti -0.13 -3.02 -2.82; Ti -0.13 3.09 -2.82"}, "saddle of the hop": {"energy_over_the_lowest_site_eV": 0.064, "nearest_neighbours_A": "2 C at 2.97, 1 Ti at 3.02, 1 Ti at 3.04", "height_over_the_clean_slab's_outermost_atom_A": 2.53, "most_displaced_atom_of_the_slab": "C, by 0.02 Å", "adatom's_Bader_charge_e": 0.01, "adatom's_Hirshfeld_moment_muB": 0.0, "change_in_the_work_function_eV": 0.12, "adatom's_rough_share_of_the_motion_along_the_path": 0.99, "atoms_around_the_adatom_A": "Zn 0.00 0.00 0.00; C -0.01 -1.54 -2.53; C -0.01 1.55 -2.53; Ti 1.52 0.00 -2.62; Ti -1.54 0.00 -2.62; C 3.04 -1.52 -2.53; C 3.04 1.53 -2.53; C -3.07 -1.52 -2.53; C -3.07 1.53 -2.53"}}, "in_the_other_searches": {"RPBE": {"lowest site": {"nearest_neighbours_A": "1 Ti at 3.07", "size_of_the_adatom's_moment_muB": 0.0}, "saddle of the easiest hop": {"nearest_neighbours_A": "1 C at 4.49, 1 C at 4.54, 1 Ti at 4.62, 1 Ti at 4.64, 1 C at 5.42, 1 C at 5.45, 1 C at 5.46, 1 C at 5.48", "size_of_the_adatom's_moment_muB": 0.0}}}, "clean_surface": {"work_function_eV": {"r²SCAN+rVV10": 4.51, "rev-vdW-DF2": 4.66, "RPBE": 4.27}, "top_layer's_d_band_centre_from_the_Fermi_level_eV": {"r²SCAN+rVV10": {"Ti": 1.91}}}, "free_atom": {"moment_muB": {"r²SCAN+rVV10": 0.0, "rev-vdW-DF2": 0.0, "RPBE": 0.0}}, "notes_on_the_results": {"doubts": ["The search in RPBE ended with a site or path that DFT hadn't converged and that might change a barrier.", "In RPBE the routes are those of an earlier round of the search. The last round's corrected potential lost one of them, or put its site or top at a point that DFT hadn't converged, within 0.1 eV."]}, "run_times": ["r²SCAN+rVV10 relaxation of a clean slab (72 atoms): 227 s on 16 vCPUs (AMD EPYC).", "search for sites and paths on the learned potential PET-MAD-S v1.6.0 (73 atoms): 40 s on 8 vCPUs (Intel Xeon).", "r²SCAN+rVV10 single points that steer the search in the DFT code, 4 runs (73 atoms): 9 to 17 s each on one H100.", "search for sites and paths on the learned potential PET-OMat-S v1.0.0, corrected to the DFT points so far, 11 runs (73 atoms): 55 to 341 s each on 8 vCPUs (AMD EPYC, Intel Xeon).", "r²SCAN+rVV10 points that settle a minimum, and its search for lower states, in the DFT code (73 atoms): 31 s on one H100.", "r²SCAN+rVV10 points that settle a saddle, and its search for lower states, in the DFT code (73 atoms): 47 s on one H100.", "r²SCAN+rVV10 single point of a clean slab, with the search for lower states, in the DFT code (72 atoms): 916 s on 16 vCPUs (Intel Xeon).", "r²SCAN+rVV10 states of a free atom in the DFT code (1 atoms): 23 s on 8 vCPUs (AMD EPYC).", "r²SCAN+rVV10 single points for the adatom's vibrations in the DFT code, 2 runs (73 atoms): 19 to 20 s each on one H100.", "rev-vdW-DF2 relaxation of a clean slab, 2 runs (72 atoms): 14 to 147 s each on 16 vCPUs (AMD EPYC).", "rev-vdW-DF2 single point of a clean slab, with the search for lower states, in the DFT code (72 atoms): 226 s on 16 vCPUs (Intel Xeon).", "rev-vdW-DF2 states of a free atom in the DFT code (1 atoms): 14 s on 8 vCPUs (AMD EPYC).", "rev-vdW-DF2 points that settle a minimum, and its search for lower states, in the DFT code (73 atoms): 26 s on one H100.", "rev-vdW-DF2 points that settle a saddle, and its search for lower states, in the DFT code (73 atoms): 33 s on one H100.", "RPBE relaxation of a clean slab, 2 runs (72 atoms): 15 to 129 s each on 16 vCPUs (AMD EPYC).", "RPBE single point of a clean slab, with the search for lower states, in the DFT code (72 atoms): 181 s on 16 vCPUs (Intel Xeon).", "RPBE states of a free atom in the DFT code (1 atoms): 7 s on 8 vCPUs (AMD EPYC).", "RPBE points that settle a minimum, and its search for lower states, in the DFT code, 2 runs (73 atoms): 32 to 71 s each on one H100.", "RPBE points that settle a saddle, and its search for lower states, in the DFT code, 8 runs (73 atoms): 29 to 101 s each on one H100.", "RPBE single points that steer the search in the DFT code, 4 runs (73 atoms): 11 to 21 s each on one H100."]}